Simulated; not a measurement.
{"series": "Ru(cyclo[CCHCHCHCHCH])(chd)* → Ru(chd)* + cyclo[CCHCHCHCHCH]* (chd is 1,3-cyclohexadiene, C6H8) on Ru(0001)", "what_changes": "the layer that covers the face", "about": "These values are gathered from the members' own records, and the series may have further members that aren't given here. A pair of members is compared in the methods that have both. The methods disagree on it if two put it in opposite orders, each by more than any stated margin, and it's otherwise too close to tell if one is within that margin. Signs are counted likewise. A percentage is null where the mean size is within the margin. Agreement between methods doesn't show that they're right.", "quantities": [{"quantity": "the top above the reactants, in eV", "methods_and_checks": ["Plane-wave PAW DFT. rev-vdW-DF2 made the structures and vibrations, from starts that learned potentials proposed, and r²SCAN+rVV10, optB88-vdW and RPBE are single points on those structures. optB88-vdW is close kin to rev-vdW-DF2, so their agreement shows little. RPBE has no dispersion, so it binds large fragments too weakly, to the slab and to each other. A star marks what is adsorbed. Energies are electronic, with no zero-point energy unless they say so. PET-MAD ran with D3 dispersion. A covered cell keeps its whole layer, and no barrier to getting through that is counted. Against 15 barriers of small molecules on Ru, Rh, Ir and NiAl, derived from measurements (three are those of functionals that match molecular beams, one of them RPBE), the mean absolute error was 0.41 eV (46% of the mean size) in rev-vdW-DF2, 0.50 (55%) in r²SCAN+rVV10, 0.35 (39%) in optB88-vdW and 0.16 (18%) in RPBE. On average rev-vdW-DF2 put the 7 from the gas 0.56 eV (77%) too low, the 5 splittings on the surface 0.29 eV (31%) too low and the 3 recombinations 0.28 eV (22%) too high. In rev-vdW-DF2, 29 differences between them of over 0.2 eV (0.87 on average) were 58% off, and 86% had the right sign. So rev-vdW-DF2 missed our pass mark (0.2 eV and 25%, with differences under 50% off and 85% right in sign). RPBE met it. Trends between faces are barely tested. No measured case had a halogen, a precursor or a large ligand, or was on Mo or a silicide. That check is of clean faces. Among spectators only two values were checked, water's binding among O on Ru and CO's barrier to burning among O on Rh (with 0.44 of a layer, against the measured 0.5), and the mean absolute error was 0.18 eV (20% of the mean size) in rev-vdW-DF2, 0.33 (37%) in r²SCAN+rVV10, 0.18 (21%) in optB88-vdW and 0.27 (30%) in RPBE. These are too few for a pass."], "members": [{"member": "none", "rev-vdW-DF2": 0.53, "r²SCAN+rVV10": 0.49, "optB88-vdW": 0.53, "RPBE": 0.45}, {"member": "CO*, 12 in the cell, or 7.5 a nm²", "note": "Its own record lists doubts.", "rev-vdW-DF2": 0.56, "r²SCAN+rVV10": 0.55, "optB88-vdW": 0.63}]}]}